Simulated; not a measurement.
{"formula": "Pd5Cu5Au2", "space_group": "C2/m", "property": "plasma frequency and Fermi velocity", "method": {"name": "r²SCAN", "program": "The DFT code and BoltzTraP2 26.3.1", "known_error": "In our tests on 28 metals, its plasma frequencies missed the measured ones by 13% in the median and were mostly too high, most of all in the magnets Fe and FeSn, at 1.7 and 2.6 times the measured."}, "notes": ["BoltzTraP2 interpolated the bands from 2378 irreducible k-points. The sums over the Fermi surface are at 300 K, without spin–orbit coupling. The plasma frequency is Drude's, unscreened. All electrons are taken to have one mean free path λ, which isn't calculated. Correlations that make electrons heavier are left out."], "structure": {"cell": {"a": 11.741, "b": 3.678, "c": 8.706, "beta": 116.52}, "sites": [["Pd", "2a", 0, 0, 0], ["Pd", "4i", 0.163, 0, 0.4964], ["Pd", "4i", 0.2441, 0, 0.2417], ["Cu", "2d", 0, 0.5, 0.5], ["Cu", "4i", 0.3328, 0, 0.9987], ["Cu", "4i", 0.4145, 0, 0.7514], ["Au", "4i", 0.0824, 0, 0.7541]], "relaxed_in": "r²SCAN", "starting_structure": "a calculated one from the Alexandria database"}, "values": {"plasma_frequency_eV": 5.43, "rms_fermi_velocity_1e5_m_per_s": 6.83, "resistivity_times_mean_free_path_1e-16_ohm_m2": 12.1, "lowest_plasma_frequency_eV": 4.93, "highest_plasma_frequency_eV": 5.89, "resistivity_times_mean_free_path_along_best_axis_1e-16_ohm_m2": 10.4, "resistivity_times_mean_free_path_along_worst_axis_1e-16_ohm_m2": 13.3}, "ground_state": {"method": "r²SCAN", "program": "dft", "energy_above_hull_meV_per_atom": 33, "magnetic_order": "none"}, "notes_on_the_results": {"notes": ["The plasma frequency is 5.89 eV at 10° from a, 5.41 along b and 4.93 at 10° from the normal to the ab plane, with a root mean square of 5.43. On their own k-mesh, these sums have 0.34 states per eV and atom at the Fermi level.", "The resistivity times λ is 10.4 × 10⁻¹⁶ Ω m² at 2° from a, 13.2 at 2° from the normal to the ab plane and 13.3 along b, with a harmonic mean of 12.1."]}, "run_times": {"this_property": ["r²SCAN single point with band energies, 11 runs (12 atoms, 288 k-points): from 17 s (bands at 124 k-points) to 37 s (bands at 320 k-points) on 16 vCPUs (AMD EPYC), summing to 4.7 min.", "BoltzTraP2, band interpolation and Boltzmann transport, 4 runs (12 atoms, 7 bands): from 9 s (124 irreducible k-points) to 42 s (2,378 irreducible k-points) on 4 vCPUs (AMD EPYC), summing to 74 s.", "Together these used 80 vCPU-minutes."]}}